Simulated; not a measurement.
{"film": "amorphous In–Zn oxide (In:Zn = 2:1)", "defect": "an oxygen vacancy", "method": "Plane-wave PAW DFT in VASP 6.6.1, with the potentials In_d, Ga_d_GW, Zn, O and H, at 450 eV, in a periodic amorphous cell of about 72 metal atoms, made self-consistent at the one k-point (¼, ¼, ¼). Each run begins with a rough one in PBEsol, which in a charged cell gives a BRMIX warning, as it starts from neutral atoms. Every run is a single point at a structure that r²SCAN relaxed in our DFT code, in a cell that a learned potential had quenched. A defect's structure is a minimum from a search about one site. It needn't be the lowest there, nor its charge the stable one. The cell has one defect for about 100 O, and a uniform background cancels any charge. Its O are matched to the perfect film's by the least movement, which also names any vacant site, and a distance from the defect is from the nearest of that site and its H. r²SCAN and LAK are meta-GGAs, and HSE06 is a screened hybrid. A quadrupole coupling, as NMR sees it, is C_Q = eQV_zz/h, where V_zz is the largest principal value in size of the electric field gradient at the nucleus, with the atoms at rest and no spin. η is that tensor's asymmetry, from 0 to 1, and near 1 the sign of C_Q means little. Q is 2.85783 for ²H, −25.58 for ¹⁷O, 772 for ¹¹⁵In, 107 for ⁷¹Ga and 122 for ⁶⁷Zn, in mb (Pyykkö, Mol. Phys. 116, 1328, 2018), the last good to 8%. The cores are frozen, so their polarisation is left out. The atoms described are any H, any hydroxyl's O, the nearest metal to any H on metal and, where electrons are trapped, the nearby metal or pair of metals whose spheres gain most s electrons in r²SCAN. Beside an H, those must also match the metals that hold the electrons in our DFT code. If that leaves no O or no metal, the most changed one is added, which is that within 4 Å whose 1s level the defect moves most, up or down. In, Ga and Zn count as bonded to O within 2.65, 2.35 and 2.5 Å, and to H within 2.45, 2.2 and 2.25, and H to O within 1.3.", "film's_making": "The film is modelled by 8 cubic, periodic and stoichiometric cells of 168 atoms, with no surface and no hydrogen of their own. A learned potential cooled each from a melt, at 30 K/ps from 1,900 to 700 K, at no pressure. Most compositions were cooled more slowly, but those like this one then tend to crystallise. r²SCAN relaxed the cells to zero pressure, though a cube keeps a shear stress of about 1 GPa, and aged them: it put a vacancy (neutral, and +2) or a proton at each O, or a hydride beside each metal atom, relaxed, undid that and relaxed again, and kept any form that was over 0.04 eV lower with no O–O or metal–metal bond. A wider search can still find lower ones. A sputtered or ALD film isn't made so, and its structure may differ.", "known_errors": "Against PySCF's r²SCAN with all electrons in 11 small molecules, the gradients at In, Ga and Zn were on average 10 to 12% too small with the usual potentials, and 2 to 4% with semicore ones, which free the next s and p shells. With either they were about 4% too small at O, and 3% too large at H. In four cells of amorphous InGaZnO₄, semicore potentials raised In's by 10%, Ga's by 9% and Zn's by 4%. No value here is corrected for that. In five defects' cells with the usual potentials, a cutoff of 600 eV or four k-points moved an element's in r²SCAN by under 1% on average. No larger cell was tried, and no second code has repeated a film.", "lab_check": "Against seven measured couplings of Zn, Ga and O in crystalline oxides and hydroxides, r²SCAN's median miss was 20%, which misses our bar of 15%, LAK's 20% and HSE06's 18%. r²SCAN's were 20 to 26% too small at three Ga, 43% at the one Zn, and up to 17% too large at three O. With semicore potentials, which we tried afterwards, its median miss was 18%. We found none at In or H, or in a film.", "series": "Quadrupole couplings: oxygen vacancies in amorphous In–Zn oxide (In:Zn = 2:1)", "cell": {"name": "cell 1, site 127", "atoms_with_no_defect": "In48 Zn24 O96", "side_Å": 13.05, "film's_density_g/cm³": 6.48}, "charge": "+2", "metals_about_the_vacant_site_in_the_perfect_film": "In3Zn", "atoms_within_4_Å_of_the_defect_or_described_below,_by_their_numbers_in_this_cell,_xyz_in_Å": "the vacant site: 0.00 0.00 0.00; O 140: -1.28 1.18 0.99; In 9: 0.05 -0.42 2.03; In 44: 0.34 2.16 0.06; Zn 68: 1.28 -0.39 -1.81; O 103: -0.51 -1.22 -1.92; O 142: 1.80 1.24 -1.01; O 76: -1.38 -1.72 1.26; In 4: -2.23 -1.42 -0.72; O 125: 0.82 1.69 2.23; O 120: -1.41 2.55 -1.38; Zn 61: -2.80 1.61 -0.09; O 82: 1.93 -0.93 2.57; O 114: -3.58 -0.26 0.29; O 149: 2.76 -1.72 -1.71; O 115: -1.42 0.02 3.48; In 2: -1.23 2.24 2.92; Zn 65: 1.96 -3.30 -1.05", "about_this_form": ["A wider search in r²SCAN has since found a lower form at this site and charge.", "The film doesn't go back once this defect is undone, so its changes include a lasting rearrangement."], "nuclei": [{"nucleus": "¹⁷O of atom 103", "is": "the most changed O within 4 Å", "neighbours_(and_how_many_O_each_metal_has)": "Zn at 1.97 Å (4 O), In at 2.11 Å (4 O), In at 2.17 Å (6 O)", "from_the_defect_Å": 2.33, "in_the_perfect_film": "Zn at 2.03 Å (4 O), Zn at 2.10 Å (5 O), In at 2.10 Å (5 O), In at 2.10 Å (6 O)", "moved_from_there_Å": 0.35, "in_the_perfect_film_in_r²SCAN": {"C_Q_MHz": 2.71, "η": 0.45}, "C_Q_MHz": {"r²SCAN": 4.96, "LAK": 4.67, "HSE06": 5.16}, "η": {"r²SCAN": 0.37, "LAK": 0.35, "HSE06": 0.38}}, {"nucleus": "⁶⁷Zn of atom 68", "is": "the most changed metal within 4 Å", "neighbours": "O at 1.90, 1.97, 1.99 and 2.02 Å; nearest metal Zn at 2.78 Å", "from_the_defect_Å": 2.25, "in_the_perfect_film": "O at 1.92, 2.05, 2.08, 2.10 and 2.11 Å; nearest metal Zn at 2.97 Å", "moved_from_there_Å": 0.2, "in_the_perfect_film_in_r²SCAN": {"C_Q_MHz": -5.5, "η": 0.4}, "C_Q_MHz": {"r²SCAN": -13.3, "LAK": -13.5, "HSE06": -14.1}, "η": {"r²SCAN": 0.83, "LAK": 0.87, "HSE06": 0.81}}], "other_atoms_within_4_Å": {"columns": "the atom (and its neighbours), its distance from the defect in Å, C_Q in MHz in the perfect film in r²SCAN, the same here in r²SCAN, LAK and HSE06, and η here in r²SCAN", "rows": ["O 140 (In3Zn) 2.00 1.71 -1.56 -1.59 -1.58 0.40", "In 9 (5 O) 2.07 -258 -325 -320 -348 0.96", "In 44 (5 O, was 6 O) 2.18 234 239 237 253 0.28", "O 142 (In2Zn, was In2Zn2) 2.41 2.72 6.36 5.89 6.63 0.47", "O 76 (In4) 2.54 2.41 -2.45 -2.31 -2.54 0.74", "In 4 (4 O, was 5 O) 2.74 279 -346 -339 -372 0.66", "O 125 (In4) 2.91 1.88 1.29 1.18 -1.39 0.98", "O 120 (InZn3) 3.22 2.53 -2.12 -2.04 2.17 0.97", "Zn 61 (4 O) 3.23 25.5 37.5 38.1 37.7 0.72", "O 82 (In3) 3.35 4.99 5.06 4.59 5.40 0.44", "O 114 (In2Zn) 3.60 4.99 4.91 -4.74 -5.15 0.99", "O 149 (InZn3, was InZn2) 3.68 4.15 3.09 2.91 3.24 0.46", "O 115 (In3Zn) 3.76 1.84 2.03 2.02 1.99 0.92", "In 2 (6 O, was 5 O) 3.88 -253 -123 -121 -130 0.94", "Zn 65 (4 O) 3.98 30.6 31.9 32.4 32.4 0.66"]}, "run_times": ["r²SCAN ground state, with core levels and field gradients, in VASP, 2 runs (167 to 168 atoms): 631 to 677 s each on 16 vCPUs (AMD EPYC, Intel Xeon).", "LAK ground state, with core levels and field gradients, in VASP (167 atoms): 994 s on 16 vCPUs (Intel Xeon).", "HSE06 ground state, with core levels and field gradients, in VASP (167 atoms): 3,744 s on 16 vCPUs (AMD EPYC)."]}